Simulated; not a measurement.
{"formula": "TiTaIr2", "space_group": "P4/mmm", "property": "relaxed structure and formation energy", "method": {"name": "r²SCAN", "program": "dft", "known_error": "On alloys and other crystals with few anions or none in our tests, it missed measured formation enthalpies by 0.05 eV per atom and volumes by 1.5% on average. Its competing phases and elements may have used any of our builds. Put on one zero, their energies agreed within 0.13 meV per atom in nine of ten, but about one magnetic run in fifty ended in another state."}, "notes": ["A learned potential took the relaxation's first steps, and DFT finished it. No distortion of lower symmetry was looked for, except any that an order of spins or orbitals brings, so the crystal may be unstable against one.", "The values with spin–orbit coupling rest on a further run, with no atom moved. All the others leave it out.", "The hull is built from a list of measured and predicted phases of these elements, in the same method. Most of those were relaxed by a learned potential and then loosely by DFT, which in a few left the potential's cell as it was.", "In our tests the cohesive energies of 22 transition metals missed by 0.4 eV per atom on average, and a compound carries its elements' errors in proportion.", "The states at the Fermi level are averaged over about 0.1 eV.", "The formation energy is relative to ω-Ti (lower in r²SCAN than its usual form), bcc Ta and fcc Ir.", "Our list of phases has no other structure of this formula, so none was compared."], "structure": {"cell": {"a": 2.915, "c": 7.211}, "sites": [["Ti", "1a", 0, 0, 0], ["Ta", "1b", 0, 0, 0.5], ["Ir", "2h", 0.5, 0.5, 0.2273]], "relaxed_in": "r²SCAN", "before_relaxation": {"source": "a calculated one from the Open Quantum Materials Database", "space_group": "P4/mmm", "cell": {"a": 2.926, "c": 7.249}, "sites": [["Ti", "1a", 0, 0, 0], ["Ta", "1b", 0, 0, 0.5], ["Ir", "2h", 0.5, 0.5, 0.2275]]}}, "values": {"formation_energy_eV_per_atom": -0.808, "energy_above_hull_meV_per_atom": 7, "cohesive_energy_eV_per_atom": 7.53, "band_gap_eV": 0.0, "states_at_fermi_level_per_eV_per_atom": 0.49, "unenhanced_sommerfeld_coefficient_mJ_per_K2_per_mol_of_atoms": 1.15, "density_g_per_cm3": 16.62, "volume_Å3_per_atom": 15.32, "magnetic_order": "none", "formation_energy_with_spin_orbit_eV_per_atom": -0.804, "band_gap_with_spin_orbit_eV": 0.0, "states_at_fermi_level_with_spin_orbit_per_eV_per_atom": 0.49, "dimensions_of_bonding": 3, "is_polar": false, "nearest_neighbours_Å": {"Ti–Ir": 2.63, "Ta–Ir": 2.85}, "neighbours": {"Ti": "8 Ir at 2.63 Å and 4 Ti at 2.92 Å [cuboctahedron]", "Ta": "8 Ir at 2.85 Å and 4 Ta at 2.92 Å [cuboctahedron]", "Ir": "4 Ti at 2.63 Å, 4 Ta at 2.85 Å and 4 Ir at 2.92 Å"}, "shortest_distances_of_other_pairs_Å": {"Ti–Ta": 3.61}, "lowest_mixture_of_other_formulas": [{"formula": "Ti5TaIr6", "space_group": "Immm", "share_of_atoms": 0.6, "formation_energy_eV_per_atom": -0.923, "structure_is_from": "Alexandria"}, {"formula": "TaIr", "space_group": "Cmcm", "share_of_atoms": 0.4, "formation_energy_eV_per_atom": -0.652, "structure_is_by_analogy": true}], "energy_above_that_mixture_meV_per_atom": 7}, "notes_on_the_results": {"notes": ["The TaIr in the mixture lies 11 meV per atom below a measured form, which is in space group Pmma (COD 1523600).", "The relaxed crystal is itself among the listed phases, one from OQMD.", "No lower state came from starting with parallel or opposed spins. The first, coarse run had moments, which died in the relaxation."]}, "run_times": {"relaxation_and_ground_state": ["The learned potential PET-MAD, first guess at the structure, which DFT may not use (4 atoms): 11 s on 4 vCPUs (AMD EPYC).", "r²SCAN single point, 9 runs: from 6 s (4 atoms, 128 k-points, spin-polarised) to 16 s (8 atoms, 288 k-points, spin-polarised, light settings) on 4 vCPUs (AMD EPYC), summing to 95 s.", "r²SCAN relaxation, 2 runs (4 atoms, 588 k-points, spin-polarised, 7 steps): 19 to 20 s each on 4 vCPUs (AMD EPYC).", "r²SCAN relaxation (4 atoms, 3,468 k-points, 6 steps): 14 s on 16 vCPUs (AMD EPYC).", "r²SCAN single point with band energies (4 atoms, 726 k-points, bands at 325 k-points): 14 s on 4 vCPUs (AMD EPYC).", "r²SCAN single point with density of states (4 atoms, 2,250 k-points): 12 s on 4 vCPUs (AMD EPYC).", "r²SCAN+SOC single point with density of states (4 atoms, 2,250 k-points): 14 s on 16 vCPUs (AMD EPYC).", "Together these used 19 vCPU-minutes."]}}